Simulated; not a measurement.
{"formula": "Yb2SnGe2", "space_group": "P4/mbm", "property": "Bader charges", "method": {"name": "r²SCAN, with Bader's analysis of the density", "program": "our DFT code", "known_error": "In our tests on over 100 crystals, our DFT code's and VASP's mean charges of an element differed by 0.01 e in the median, and by about 0.3 e at most, in perchlorates, where our DFT code's match a calculation with all the electrons."}, "notes": ["A Bader charge is not an oxidation state: in a salt it's usually smaller, and in an alloy it also counts how the atoms share the space.", "Our own script averages the atoms' charges, and gives any maximum of the density on a bond between two like atoms of a non-metal or metalloid to those atoms.", "Electrons between the atoms, as in an electride, count as an atom's unless the density has a maximum there.", "The values leave out spin–orbit coupling.", "The remaining notes are on the crystal's structure and ground state.", "r²SCAN binds trivalent Yb too weakly, by about 0.6 eV for each Yb atom beyond its usual error, and divalent YbCl₂ by 0.4, in our tests against measurement. It also puts Yb's filled 4f levels too high, which narrows the gap of a compound of divalent Yb or closes it."], "caution": "The crystal's structure or ground state is in some doubt; see the notes after the results.", "values": {"mean_charges_e": {"Yb": 1.37, "Sn": -0.43, "Ge": -1.16}, "mean_basin_volumes_Å3": {"Yb": 17.1, "Sn": 30.0, "Ge": 25.9}}, "structure": {"cell": {"a": 7.359, "c": 4.28}, "sites": [["Yb", "4g", 0.1772, 0.6772, 0], ["Sn", "2b", 0, 0, 0.5], ["Ge", "4h", 0.3801, 0.8801, 0.5]], "relaxed_in": "r²SCAN", "starting_structure": "a calculated one from the Materials Project"}, "ground_state": {"method": "r²SCAN", "program": "our DFT code", "energy_above_hull_meV_per_atom": 0, "magnetic_order": "none"}, "notes_on_the_results": {"notes": ["The remaining notes are on the crystal's structure and ground state.", "Spin–orbit coupling takes the ground state's density of states at the Fermi level from 0.74 to 1.96 per eV per atom. So large a change may come from a sharp peak, and is then unreliable."]}, "run_times": {"this_property": ["Our DFT code, r²SCAN single point with Bader charges (10 atoms, 384 k-points): 41 s on 4 vCPUs (AMD EPYC)."]}}